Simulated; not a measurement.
{"series": "The resistance of grain boundaries in RhAl (CsCl type): the misorientation of the (310) twin, on other planes through [001]", "what_changes": "the plane's inclination to (310). A member keeps its usual name, which may be another description of the same boundary.", "about": "These values are gathered from the members' own records, and the series may have further members that aren't given here. A pair of members is compared in the methods that have both. The methods disagree on it if two put it in opposite orders, each by more than any stated margin, and it's otherwise too close to tell if one is within that margin. Signs are counted likewise. A percentage is null where the mean size is within the margin. Agreement between methods doesn't show that they're right.", "quantities": [{"quantity": "the specific resistance at 300 K, in fΩ m²", "methods_and_checks": ["Landauer transmission from plane-wave DFT, in r²SCAN, PBEsol and LAK (the meta-GGA of Lebeda, Aschebrock and Kümmel), across one flat, ordered boundary that r²SCAN relaxed from potentials' proposals. The resistance leaves out the perfect crystals' ballistic one. We found no usable measurement of the resistance of a boundary or fault in such a compound. On elemental metals' clean boundaries this method missed its lab check, as in earlier studies, since real polycrystals resisted up to several times as much."], "members": [{"member": "Σ5 (310)[001] symmetric tilt boundary, at 0°", "r²SCAN": 2.05, "PBEsol": 1.97, "LAK": 2.26}, {"member": "Σ5 (430)/(100)[001] asymmetric tilt boundary, at 18.4°", "r²SCAN": 4.06, "PBEsol": 3.8, "LAK": 4.52}, {"member": "Σ5 (210)[001] symmetric tilt boundary, at 45.0°", "r²SCAN": 3.44, "PBEsol": 3.24, "LAK": 3.84}], "agreement": {"margin": 0.02, "all methods": {"on_each_member's_sign": {"agree": 3, "disagree": 0}, "on_each_pair's_order": {"agree": 3, "disagree": 0}}, "PBEsol against r²SCAN": {"on_each_member's_sign": {"agree": 3, "disagree": 0}, "on_each_pair's_order": {"agree": 3, "disagree": 0}, "mean_difference": -0.18, "mean_absolute_difference_as_percent_of_the_mean_size": 5.7, "mean_absolute_difference_in_changes_between_members_as_percent_of_their_mean_size": 9.0}, "LAK against r²SCAN": {"on_each_member's_sign": {"agree": 3, "disagree": 0}, "on_each_pair's_order": {"agree": 3, "disagree": 0}, "mean_difference": 0.357, "mean_absolute_difference_as_percent_of_the_mean_size": 11.2, "mean_absolute_difference_in_changes_between_members_as_percent_of_their_mean_size": 12.4}}}]}